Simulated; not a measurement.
{"formula": "MnFe3Co4", "space_group": "Im-3m", "property": "relaxed structure and formation energy", "method": {"name": "r²SCAN", "program": "dft", "known_error": "On magnetic metals in our tests, it missed measured formation enthalpies by 0.08 eV per atom and volumes by 2% on average. Its competing phases and elements may have used one too. Put on one zero, their energies agreed within 0.13 meV per atom in nine of ten, but about one magnetic run in fifty ended in another state."}, "notes": ["A learned potential took the relaxation's first steps, and DFT finished it. No distortion of lower symmetry was looked for, except any that an order of spins or orbitals brings, so the crystal may be unstable against one.", "The hull is built from a list of measured and predicted phases of these elements, in the same method. Most of those were relaxed by a learned potential and then loosely by DFT, which in a few left the potential's cell as it was.", "In our tests the cohesive energies of 22 transition metals missed by 0.4 eV per atom on average, and a compound carries its elements' errors in proportion.", "The states at the Fermi level are averaged over about 0.1 eV.", "The formation energy is relative to antiferromagnetic δ-Mn (lower in r²SCAN than its usual form), ferromagnetic bcc Fe and ferromagnetic fcc Co (lower in r²SCAN than its usual form).", "r²SCAN puts the magnetic metals Cr, Fe and Co too low in energy beside many of their compounds, so one that has been made can seem unstable, most of all where that element is among its competing phases. In our tests, the formation energies of CoSb, Co₂P, Zr₂Co, HfCo₂, FeGe, FeSi and Cr₃Si lay about 0.1 to 0.2 eV per atom above measured ones, but those of Pt's alloys with Cr or Fe (CrPt₃, FePt, FePt₃ and Fe₃Pt) lay about as far below.", "r²SCAN can give a metal moments that are too large, or that the real one lacks, and can choose the wrong order."], "caution": "Some of these results are doubtful; see the notes after them.", "values": {"formation_energy_eV_per_atom": -0.231, "energy_above_hull_meV_per_atom": 0, "cohesive_energy_eV_per_atom": 4.75, "band_gap_eV": 0.0, "states_at_fermi_level_per_eV_per_atom": 0.17, "unenhanced_sommerfeld_coefficient_mJ_per_K2_per_mol_of_atoms": 0.4, "density_g_per_cm3": 8.27, "volume_Å3_per_atom": 11.5, "magnetic_order": "ferromagnetic", "kind_of_order_is_decided_in_this_method": true, "net_moment_μB_per_formula_unit": 18.88, "dimensions_of_bonding": 3, "is_polar": false, "nearest_neighbours_Å": {"Fe–Co": 2.46, "Mn–Co": 2.46}, "neighbours": {"Mn": "8 Co at 2.46 Å and 6 Fe at 2.84 Å", "Fe": "8 Co at 2.46 Å, 2 Mn at 2.84 Å and 4 Fe at 2.84 Å", "Co": "2 Mn at 2.46 Å, 6 Fe at 2.46 Å and 6 Co at 2.84 Å"}, "lowest_mixture_of_other_formulas": [{"formula": "MnFe2Co3", "space_group": "P4/mmm", "share_of_atoms": 0.5, "formation_energy_eV_per_atom": -0.226, "structure_is_from": "Alexandria"}, {"formula": "MnFe5Co6", "space_group": "Immm", "share_of_atoms": 0.5, "formation_energy_eV_per_atom": -0.233, "structure_is_from": "Alexandria"}], "energy_above_that_mixture_meV_per_atom": -2}, "structure": {"cell": {"a": 5.688}, "sites": [["Mn", "2a", 0, 0, 0], ["Fe", "6b", 0, 0.5, 0.5], ["Co", "8c", 0.25, 0.25, 0.25]], "relaxed_in": "r²SCAN", "before_relaxation": {"source": "a calculated one, made by putting other elements into a structure from the Materials Project or the Crystallography Open Database and relaxing it with the learned potential PET-OMat", "space_group": "Im-3m", "cell": {"a": 5.701}, "sites": [["Mn", "2a", 0, 0, 0], ["Fe", "6b", 0, 0.5, 0.5], ["Co", "8c", 0.25, 0.25, 0.25]]}}, "notes_on_the_results": {"notes": ["Another structure of this formula, one from Alexandria in space group P4/mmm, lies 1 meV per atom below the crystal, which counts as a tie, and has nearly the same volume."]}, "run_times": {"relaxation_and_ground_state": ["The learned potential PET-OMat, first guess at the structure, which DFT may not use (8 atoms): 6 s on 4 vCPUs (AMD EPYC).", "r²SCAN single point, 12 runs (spin-polarised): from 6 s (8 atoms, 5×5×5 k-mesh) to 53 s (16 atoms, 256 k-points, light settings) on 4 vCPUs, summing to 4.1 min.", "r²SCAN relaxation, 2 runs (8 atoms, 8×8×8 k-mesh, spin-polarised, 5 steps): 15 to 23 s each on 4 vCPUs (Intel Xeon).", "r²SCAN relaxation (16 atoms, 240 k-points, spin-polarised, 6 steps): 24 s on 16 vCPUs (AMD EPYC).", "r²SCAN single point, 2 runs (8 atoms, 8×8×8 k-mesh, spin-polarised, light settings): 1.8 to 3.3 min each on 4 vCPUs (Intel Xeon).", "r²SCAN single point with band energies (8 atoms, 10×10×10 k-mesh, bands at 96 k-points, spin-polarised): 26 s on 4 vCPUs (Intel Xeon Platinum 8488C).", "Together these used 48 vCPU-minutes."]}}